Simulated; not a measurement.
{"formula": "CoAlTeO6", "space_group": "C2/c", "property": "effective masses", "method": {"name": "r²SCAN+U without spin–orbit coupling or phonons, as the bare bands' conductivity masses, averaged over each edge's carriers at 300 K", "program": "The DFT code and BoltzTraP2 26.3.1"}, "notes": ["A carrier's mass is the harmonic mean over directions.", "The distance to the next band is the least at one k-point, among the states within 0.1 eV of the edge.", "The moments are held in their order, which a real crystal may have lost at 300 K. Another order, even of nearly the same energy, can halve or double a heavy mass.", "These masses can depend strongly on the U, and with the same U two codes differed by a quarter in one of our tests. Real carriers in such a crystal may hop as small polarons, which are left out.", "Coordinates of k are in the reciprocal axes of the conventional cell.", "The remaining notes are on the crystal's structure and ground state.", "The crystal's structure is within 0.1 Å of space group P-31c.", "In our tests on oxides, the gap in r²SCAN with a U missed measured ones by 0.5 eV on average, and was about as often too wide as too narrow.", "r²SCAN+U can choose the wrong magnetic order, or give one to a crystal that really has none.", "With a U, an order of the d orbitals can distort a crystal far more than it really does."], "caution": "Some of these results are doubtful; see the notes after them.", "values": {"electron_mass_mₑ": 9.4, "electron_masses_by_direction_mₑ": {"along a": 5.8, "along b": 7.9, "along c": 50}, "electron_density_of_states_mass_mₑ": 10, "effective_density_of_conduction_states_at_300_K_per_cm3": 8.2e+20, "conduction_bottom_at": "zone-boundary point k = (0.5, 0.5, 0)", "distance_to_the_next_conduction_band_of_its_spin_eV": 0.34, "hole_mass_mₑ": 3.7, "hole_masses_by_direction_mₑ": {"at 3° from c": 2.0, "along b": 5.6, "at 3° from the normal to the bc plane": 7.7}, "hole_density_of_states_mass_mₑ": 5.1, "effective_density_of_valence_states_at_300_K_per_cm3": 2.9e+20, "valence_top_at": "zone-boundary point k = (0.5, 0.5, 0)", "distance_to_the_next_valence_band_of_its_spin_eV": 0.05}, "structure": {"cell": {"a": 4.897, "b": 8.546, "c": 8.689, "beta": 90.13}, "sites": [["Co", "4a", 0, 0, 0], ["Al", "4e", 0, 0.334, 0.25], ["Te", "4e", 0, 0.667, 0.25], ["O", "8f", 0.1562, 0.4986, 0.3682], ["O", "8f", 0.169, 0.1739, 0.3688], ["O", "8f", 0.1768, 0.1721, 0.868]], "relaxed_in": "r²SCAN+U (U = 2.3 eV on Co)", "starting_structure": "a calculated one from the Alexandria database"}, "ground_state": {"method": "r²SCAN+U", "program": "dft", "energy_above_hull_meV_per_atom": 108, "magnetic_order": "antiferromagnetic", "kind_of_order_is_decided_in_this_method": false}, "notes_on_the_results": {"notes": ["The valence band comes within 0.02 eV of its top at the zone-boundary point k = (0.5, 0.5, 0) too.", "The gap of these bands, 1.07 eV, is well under HSE06's, 2.30, but HSE06 can overstate the gaps of such compounds, so either may be the nearer.", "The remaining notes are on the crystal's structure and ground state.", "The crystal's relaxation began in space group P-31c with 18 atoms in the primitive cell, and didn't keep that symmetry."], "on_the_method": {"known_error": "We have no test on magnets or on bands as narrow as its electrons' and holes', whose masses depend strongly on the functional and the U, and whose real carriers often hop as small polarons."}}, "run_times": {"this_property": ["r²SCAN+U single point with band energies, 5 runs (18 atoms, 256 k-points, spin-polarised): from 36 s (bands at 299 k-points) to 48 s (bands at 320 k-points) on 16 vCPUs (AMD EPYC), summing to 3.5 min.", "BoltzTraP2, band interpolation and Boltzmann transport (18 atoms, 12 bands, 694 irreducible k-points): 23 s on 4 vCPUs (AMD EPYC).", "Together these used 58 vCPU-minutes."]}}